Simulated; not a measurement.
{"series": "P in place of Si at the grain boundaries of NiSi2 (fluorite)", "what_changes": "the boundary", "about": "These values are gathered from the members' own records, and the series may have further members that aren't given here. A pair of members is compared in the methods that have both. The methods disagree on it if two put it in opposite orders, each by more than any stated margin, and it's otherwise too close to tell if one is within that margin. Signs are counted likewise. A percentage is null where the mean size is within the margin. Agreement between methods doesn't show that they're right.", "quantities": [{"quantity": "segregation energy, in eV: the guest's lowest form at the boundary less its lowest in the bulk, so negative where it's bound", "methods_and_checks": ["r²SCAN relaxations, from a learned potential's search, with the other methods as single points on those structures, scaled to their own lattices. They're at 0 K, with one guest in a small periodic cell. A guest is kept to its named sort of site, in the bulk too, though it may prefer another. In our tests on 6 cases in conducting compounds, twice the area moved the lowest segregation energy by 0.03 eV on average (3% of the mean size, and at most 0.05 eV), and the change in the work of separation by 0.02 eV on average (2% of the mean size, and at most 0.03 eV). Harder searches on other potentials found a form over 0.05 eV lower, in the bulk or at the boundary, in 1 of 20 random cases, and on the faces in 1 of 20. The wider cells were of NiAl, RuAl and TiN, the searches were in those, ZrN and TaN, and neither had a silicide or an antisite. Too few measurements could be compared to pass or fail our segregation energies in conducting compounds. Against the only one, a loosely measured free energy in NiAl, r²SCAN bound the guest too strongly, by 438% of the measured size."], "members": [{"member": "Σ3 (111)[1-10] symmetric tilt boundary", "r²SCAN": -0.95, "PBEsol": -0.79, "RPBE": -0.74}, {"member": "Σ11 (113)[1-10] symmetric tilt boundary", "r²SCAN": -0.69, "PBEsol": -0.56, "RPBE": -0.55}, {"member": "Σ5 (310)[001] symmetric tilt boundary", "r²SCAN": -0.88, "PBEsol": -0.75, "RPBE": -0.71}, {"member": "Σ5 (210)[001] symmetric tilt boundary", "r²SCAN": -0.85, "PBEsol": -0.69, "RPBE": -0.67}], "agreement": {"margin": 0.05, "all methods": {"on_each_member's_sign": {"agree": 4, "disagree": 0}, "on_each_pair's_order": {"agree": 4, "disagree": 0, "too_close_to_tell": 2}}, "PBEsol against r²SCAN": {"on_each_member's_sign": {"agree": 4, "disagree": 0}, "on_each_pair's_order": {"agree": 4, "disagree": 0, "too_close_to_tell": 2}, "mean_difference": 0.145, "mean_absolute_difference_as_percent_of_the_mean_size": 17.2, "mean_absolute_difference_in_changes_between_members_as_percent_of_their_mean_size": 14.8}, "RPBE against r²SCAN": {"on_each_member's_sign": {"agree": 4, "disagree": 0}, "on_each_pair's_order": {"agree": 4, "disagree": 0, "too_close_to_tell": 2}, "mean_difference": 0.175, "mean_absolute_difference_as_percent_of_the_mean_size": 20.8, "mean_absolute_difference_in_changes_between_members_as_percent_of_their_mean_size": 27.2}}}]}